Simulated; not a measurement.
{"formula": "K2TeO2F4", "space_group": "I4/m", "property": "orbital make-up of the electronic states", "method": {"name": "r²SCAN, with Löwdin's projections of the states", "program": "our DFT code", "known_error": "In our tests on 61 crystals, our DFT code and VASP agreed within 0.05 eV on a centre and 1 point on a share nine times in ten, but another choice of orbitals often changes a share by 10 to 60% of itself, and typically moves a centre by 0.1 eV, or by 0.3 for an early metal's d and 0.7 for a metal's p."}, "notes": ["Our DFT code projects the states on free atoms' orbitals, made orthogonal by Löwdin's method, and our own script averages over energy, so counts and shares are approximate.", "A shell's centre is the mean energy of the middle 80% of its filled states, over all its element's atoms, and its marks are the means around their 10% and 90% points. Its count includes its share of the bonds, so a formally empty shell has one too.", "What a shell has below the lowest energy that is counted, as in the 2s bands of N, O and F, is left out, so its count can be short.", "Energies are from the valence-band top, and states are counted down to −12 eV, or −17 for K 3p and Te 5s. A shell may have gaps between its marks, so its centre is a mean and needn't be a level. Weight in a distant band can pull a mark far out, and the centre too.", "The shares of the highest filled and the lowest empty state are means over any states that are degenerate with them. Those within 0.3 eV can differ, since a flatter band nearby can outweigh that state.", "The rest of the states lies in shells that aren't named, such as most elements' outer s, or in no orbital, as between the atoms. Most metals' empty p shells aren't projected on, so their neighbours' counts and shares take in part of that weight.", "These states are calculated without spin–orbit coupling, which would split Te 5p.", "The remaining notes are on the crystal's structure and ground state.", "The gap in r²SCAN is typically 20 to 30% too narrow, by our tests."], "structure": {"cell": {"a": 5.675, "c": 9.544}, "sites": [["K", "4d", 0, 0.5, 0.25], ["Te", "2a", 0, 0, 0], ["O", "4e", 0, 0, 0.1896], ["F", "8h", 0.1688, 0.2973, 0]], "relaxed_in": "r²SCAN", "starting_structure": "a calculated one, made by putting other elements into a structure from the Materials Project or the Crystallography Open Database and relaxing it with the learned potential PET-OMat"}, "values": {"filled_shells": {"K 3p": {"electrons_per_atom": 6.0, "centre_eV": -10.61, "lower_mark_eV": -10.7, "upper_mark_eV": -10.5}, "Te 5s": {"electrons_per_atom": 0.7, "centre_eV": -8.89, "lower_mark_eV": -9.0, "upper_mark_eV": -5.6}, "Te 5p": {"electrons_per_atom": 1.2, "centre_eV": -5.19, "lower_mark_eV": -5.9, "upper_mark_eV": -1.6}, "O 2p": {"electrons_per_atom": 5.0, "centre_eV": -0.84, "lower_mark_eV": -3.5, "upper_mark_eV": 0.0}, "F 2p": {"electrons_per_atom": 5.6, "centre_eV": -3.42, "lower_mark_eV": -5.8, "upper_mark_eV": -2.1}}, "shares_within_0.3_eV_of_the_valence_band_top_percent": {"O 2p": 88, "F 2p": 10, "the rest": 2}, "shares_within_0.3_eV_of_the_conduction_band_bottom_percent": {"O 2p": 29, "Te 5s": 24, "F 2p": 14, "the rest": 33}, "shares_of_the_highest_filled_state_percent": {"O 2p": 90, "F 2p": 8, "the rest": 2}, "shares_of_the_lowest_empty_state_percent": {"O 2p": 27, "Te 5s": 22, "F 2p": 12, "the rest": 39}}, "ground_state": {"method": "r²SCAN", "program": "our DFT code", "energy_above_hull_meV_per_atom": 0, "magnetic_order": "none"}, "notes_on_the_results": {"notes": ["The highest energy at which K 3p holds most of the states is −10.49 eV, and the next band begins 1.45 eV above that."]}, "run_times": {"this_property": ["Our DFT code, r²SCAN single point with density of states (9 atoms, 6×6×6 k-mesh, 12×12×12 k-mesh for the density of states): 17 s on 16 vCPUs (Intel Xeon)."]}}